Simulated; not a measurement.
{"formula": "LaBiO4", "space_group": "P2_1/c", "property": "elastic stiffness", "method": {"name": "r²SCAN, from the stresses under strains of about 1% with the atoms relaxed, at 0 K", "program": "dft", "known_error": "In our tests of r²SCAN on semiconductors and insulators without moments, the bulk modulus was typically 6% from the measured one (167 crystals), and the shear modulus 4%, mostly too high (57)."}, "notes": ["The constants are the independent ones, in Voigt's notation, with x along a and y in the plane of a and b.", "The first three moduli are a polycrystal's, as Hill's means of Reuss's and Voigt's bounds, and they give the sound speeds and the Debye temperature. The hydrostatic bulk modulus is a single crystal's, in the limit of zero pressure. The minimum conductivity is Cahill's estimate of what vibrations alone would carry in the same solid fully disordered, at high temperature, and isn't the crystal's.", "An elastically stable crystal can still have unstable vibrations.", "The values leave out spin–orbit coupling.", "The remaining notes are on the crystal's structure and ground state.", "The gap in r²SCAN is typically 20 to 30% too narrow, by our tests."], "structure": {"cell": {"a": 7.945, "b": 5.706, "c": 8.001, "beta": 99.07}, "sites": [["La", "4e", 0.1429, 0.2323, 0.3959], ["Bi", "4e", 0.3375, 0.7304, 0.191], ["O", "4e", 0.1169, 0.5146, 0.1681], ["O", "4e", 0.1631, 0.5036, 0.626], ["O", "4e", 0.3283, 0.6259, 0.9365], ["O", "4e", 0.4305, 0.0958, 0.8063]], "relaxed_in": "r²SCAN", "starting_structure": "a calculated one from the Alexandria database"}, "values": {"bulk_modulus_GPa": 125, "shear_modulus_GPa": 54.8, "young_modulus_GPa": 143, "poisson_ratio": 0.31, "elastically_stable": true, "elastic_constants_GPa": {"C11": 185, "C12": 84.6, "C13": 73.8, "C22": 224, "C23": 95.4, "C33": 226, "C44": 73.3, "C55": 40.8, "C66": 42.3, "C15": 10.7, "C25": 10.1, "C35": -1.5, "C46": 2.1}, "density_g_per_cm3": 7.64, "hydrostatic_bulk_modulus_GPa": 124, "bulk_modulus_bounds_GPa": [124, 127], "shear_modulus_bounds_GPa": [52.8, 56.7], "universal_anisotropy_index": 0.39, "bulk_over_shear_modulus": 2.29, "young_moduli_along_x_y_z_GPa": [144, 165, 174], "linear_compressibilities_along_x_y_z_per_TPa": [3.55, 2.19, 2.34], "longitudinal_sound_speed_km_per_s": 5.1, "transverse_sound_speed_km_per_s": 2.68, "mean_sound_speed_km_per_s": 2.99, "debye_temperature_K": 362, "minimum_lattice_thermal_conductivity_W_per_m_K": 0.96}, "ground_state": {"method": "r²SCAN", "program": "dft", "energy_above_hull_meV_per_atom": 0, "magnetic_order": "none"}, "run_times": {"this_property": ["r²SCAN relaxation in a fixed cell for the elastic constants, 9 runs (24 atoms, 54 k-points): from 18 s (3 steps) to 35 s (5 steps) on 16 vCPUs (AMD EPYC), summing to 3.9 min."]}}